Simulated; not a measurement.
{"formula": "IrSbS", "space_group": "Pca2_1", "property": "dielectric response", "method": {"name": "r²SCAN perturbation theory, at 0 K", "program": "dft"}, "notes": ["In our tests on crystals that have gaps under 1.5 eV and no Pb or Bi, the electronic permittivity was up to 40% off.", "The indices and the reflectance, at normal incidence, hold well below the gap and above the vibrations, and the polarisability is by Clausius and Mossotti's relation. A single permittivity is a mean over directions, and the single index and the reflectance follow from the mean electronic permittivity. The principal indices are listed lowest first, and the birefringence is their spread.", "Tensors have x along a and y in the plane of a and b, and a Born tensor is that of the atom at its site's listed position, with a row for each direction of the field.", "The listed frequencies are harmonic, at Γ and transverse, with each degenerate set given once. Stability away from Γ wasn't calculated.", "The static permittivity is for a cell that keeps its shape, so it leaves out any part from a piezoelectric strain.", "The values leave out spin–orbit coupling.", "The remaining notes are on the crystal's structure and ground state.", "The gap in r²SCAN is typically 20 to 30% too narrow, by our tests."], "caution": "Some of these results are doubtful; see the notes after them.", "structure": {"cell": {"a": 6.079, "b": 6.066, "c": 6.079}, "sites": [["Ir", "4a", 0.0093, 0.2347, 0], ["Sb", "4a", 0.1194, 0.6344, 0.1166], ["S", "4a", 0.118, 0.1266, 0.3795]], "relaxed_in": "r²SCAN", "starting_structure": "a calculated one from the Materials Project"}, "values": {"static_permittivity": 18.4, "electronic_permittivity": 14.3, "ionic_permittivity": 4.12, "refractive_index": 3.78, "principal_refractive_indices": [3.774, 3.778, 3.796], "birefringence": 0.023, "reflectance_below_the_gap": 0.339, "electronic_polarisability_Å3_per_formula_unit": 10.9, "static_permittivity_tensor": [[18.6, 0, 0], [0, 17.8, 0], [0, 0, 18.9]], "electronic_permittivity_tensor": [[14.3, 0, 0], [0, 14.2, 0], [0, 0, 14.4]], "born_charges_e": [{"site": "Ir", "mean": -3.46, "tensor": [[-3.46, -0.25, 0.59], [-0.49, -3.61, 0.52], [0.45, 0.75, -3.32]]}, {"site": "Sb", "mean": 3.52, "tensor": [[3.57, 0.06, 0.3], [-0.33, 3.37, -0.32], [0.01, -0.17, 3.62]]}, {"site": "S", "mean": -0.06, "tensor": [[-0.11, -0.46, -0.04], [-0.12, 0.24, -0.05], [-0.26, 0.34, -0.3]]}], "infrared_active_frequencies_cm-1": [109, 111, 113, 152, 155, 158, 166, 171, 178, 200, 203, 207, 208, 230, 231, 282, 293, 299, 301, 322, 329, 349, 363, 364], "permittivity_that_each_adds": [0.13, 0.24, 0.17, 0.08, 0.06, 0.0, 0.3, 0.31, 0.35, 0.06, 0.69, 0.88, 0.0, 0.14, 0.68, 0.0, 0.0, 0.0, 0.0, 0.0, 0.0, 0.0, 0.0, 0.0], "other_optical_frequencies_cm-1": [110, 120, 124, 170, 209, 230, 305, 321, 360], "highest_polar_longitudinal_frequency_cm-1": 365}, "ground_state": {"method": "r²SCAN", "program": "dft", "energy_above_hull_meV_per_atom": 0, "magnetic_order": "none"}, "notes_on_the_results": {"notes": ["The k-mesh may be coarse for the vibrations. It wasn't refined further, since a small error in their forces would change the static permittivity by under 4%.", "Of the 4.12 that the ions add to the mean permittivity, 0.88 comes from the vibration at 207 cm⁻¹ (kinetic energy 70% Sb and 24% Ir), 0.69 from that at 203 cm⁻¹ (72% Sb and 25% Ir) and 0.68 from that at 231 cm⁻¹ (65% Sb and 34% Ir). The lowest vibration that adds 0.1 or more is at 109 cm⁻¹ (61% Ir and 36% Sb), and adds 0.13. The polar vibrations' mean frequency, weighted by what each adds and taken over inverse squares, is 174 cm⁻¹.", "The lowest optical vibration's kinetic energy is 61% Ir and 36% Sb, and the highest one's 93% S."], "on_the_method": {"known_error": "In our tests against measurements, in r²SCAN, electronic permittivities over 5, in transition metals' compounds, were typically 16% too high (12 crystals), and static ones under 20 in those compounds were 13% off (10, mostly measured at room temperature)."}}, "run_times": {"this_property": ["r²SCAN DFPT Γ-point phonons, permittivity and Born charges with their ground state (12 atoms, 96 k-points, further k-points of its own for the field's response): 91 s on 16 vCPUs (AMD EPYC)."]}}